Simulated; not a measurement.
{"formula": "Ba4NiSbO8", "space_group": "Cmmm", "property": "dielectric response", "method": {"name": "r²SCAN+U (U = 2.4 eV on Ni) finite displacements for the vibrations and the Born charges, by forces and Berry phases, and HSE06 perturbation theory for the electronic permittivity, at 0 K, in its magnetic order and averaged over that order's domains", "program": "dft", "known_error": "In our tests of this method on magnetic insulators in which HSE06 gave a value, most of them with a U, the electronic permittivity was typically 5% from the measured one (12 crystals, whose mean errors reached 10%), and the static one typically 7% (15, many measured at room temperature, whose mean errors reached 21%)."}, "notes": ["Perturbation theory here doesn't take r²SCAN with spin, so the electronic permittivity is HSE06's, on the same structure.", "The indices and the reflectance, at normal incidence, hold well below the gap and above the vibrations, and the polarisability is by Clausius and Mossotti's relation. A single permittivity is a mean over directions, and the single index and the reflectance follow from the mean electronic permittivity. The principal indices are listed lowest first, and the birefringence is their spread.", "Tensors have x along a and y in the plane of a and b, and a Born tensor is that of the atom at its site's listed position, with a row for each direction of the field. An element's sites are numbered in the structure's order.", "The listed frequencies are harmonic, at Γ and transverse, with each degenerate set given once. Stability away from Γ wasn't calculated.", "The values leave out spin–orbit coupling.", "The remaining notes are on the crystal's structure and ground state.", "In our tests on oxides, the gap in r²SCAN with a U missed measured ones by 0.5 eV on average, and was about as often too wide as too narrow.", "r²SCAN+U can choose the wrong magnetic order, or give one to a crystal that really has none."], "caution": "Some of these results are doubtful; see the notes after them.", "structure": {"cell": {"a": 5.776, "b": 13.111, "c": 5.766}, "sites": [["Ba", "4i", 0, 0.3547, 0], ["Ba", "4j", 0, 0.1424, 0.5], ["Ni", "2a", 0, 0, 0], ["Sb", "2c", 0.5, 0, 0.5], ["O", "4i", 0, 0.1487, 0], ["O", "4j", 0, 0.3473, 0.5], ["O", "8o", 0.2557, 0, 0.2549]], "relaxed_in": "r²SCAN+U (U = 2.4 eV on Ni)", "starting_structure": "a calculated one, made by putting other elements into a structure from the Materials Project or the Crystallography Open Database and relaxing it with the learned potential PET-OMat"}, "values": {"static_permittivity": 14.8, "electronic_permittivity": 4.62, "ionic_permittivity": 10.2, "refractive_index": 2.15, "principal_refractive_indices": [2.058, 2.058, 2.324], "birefringence": 0.265, "reflectance_below_the_gap": 0.133, "electronic_polarisability_Å3_per_formula_unit": 28.5, "static_permittivity_tensor": [[15.6, 0, 0], [0, 13.5, 0], [0, 0, 15.4]], "electronic_permittivity_tensor": [[4.24, 0, 0], [0, 5.4, 0], [0, 0, 4.24]], "born_charges_e": [{"site": "Ba1", "mean": 2.83, "tensor": [[2.7, 0, 0], [0, 3.14, 0], [0, 0, 2.65]]}, {"site": "Ba2", "mean": 2.69, "tensor": [[2.63, 0, 0], [0, 2.75, 0], [0, 0, 2.69]]}, {"site": "Ni", "mean": 2.22, "tensor": [[2.78, 0, 0], [0, 1.11, 0], [0, 0, 2.77]]}, {"site": "Sb", "mean": 5.15, "tensor": [[5.61, 0, 0], [0, 4.18, 0], [0, 0, 5.66]]}, {"site": "O1", "mean": -2.17, "tensor": [[-1.78, 0, 0], [0, -2.95, 0], [0, 0, -1.79]]}, {"site": "O2", "mean": -2.36, "tensor": [[-2.15, 0, 0], [0, -2.76, 0], [0, 0, -2.17]]}, {"site": "O3", "mean": -2.34, "tensor": [[-2.8, 0, -0.72], [0, -1.41, 0], [-0.73, 0, -2.8]]}], "infrared_active_frequencies_cm-1": [95, 109, 116, 146, 149, 168, 198, 204, 227, 272, 272, 310, 311, 346, 352, 376, 429, 542, 561, 561], "permittivity_that_each_adds": [0.31, 0.04, 0.32, 1.22, 1.23, 1.55, 0.42, 0.32, 0.2, 0.03, 0.04, 1.56, 1.56, 0.02, 0.02, 0.47, 0.23, 0.2, 0.24, 0.24], "other_optical_frequencies_cm-1": [90, 93, 114, 122, 130, 160, 163, 184, 187, 254, 254, 294, 360, 361, 368, 380, 414, 526, 667], "highest_polar_longitudinal_frequency_cm-1": 640}, "ground_state": {"method": "r²SCAN+U", "program": "dft", "energy_above_hull_meV_per_atom": 0, "magnetic_order": "antiferromagnetic"}, "notes_on_the_results": {"notes": ["Of the 10.2 that the ions add to the mean permittivity, 1.56 comes from the vibration at 311 cm⁻¹ (kinetic energy 70% O, 19% Sb and 10% Ni), 1.56 from that at 310 cm⁻¹ (69% O, 19% Sb and 12% Ni) and 1.55 from that at 168 cm⁻¹ (36% Ba, 26% Sb, 22% O and 15% Ni). The lowest vibration that adds 0.1 or more is at 95 cm⁻¹ (87% Ba), and adds 0.31. The polar vibrations' mean frequency, weighted by what each adds and taken over inverse squares, is 187 cm⁻¹.", "The lowest optical vibration's kinetic energy is 99% Ba, and the highest one's 100% O.", "Where the gap without exact exchange is narrow or closed, as it is here, HSE06's electronic permittivity can be far off.", "The structure's symmetry forbids piezoelectricity.", "For comparison, the crystal was relaxed again and calculated wholly in PBEsol, with a U of 6.2 eV on Ni. Its volume there is 1.8% smaller. Its gap on the k-mesh is then 0.37 eV. That gives a mean electronic permittivity of 6.42 and a static one of 17.5, with the lowest vibration at 86 cm⁻¹. That relaxation, and any run in PBEsol with phonons or Berry phases, count in this record's times, but not in its values."]}, "run_times": {"this_property": ["r²SCAN+U finite-difference Γ-point phonons with their ground state (28 atoms, 60 k-points, spin-polarised): 12 min on 16 vCPUs (AMD EPYC).", "r²SCAN+U single point with Berry-phase polarisation, 27 runs (28 atoms, 150 k-points, spin-polarised): 30 s to 2.5 min each on 16 vCPUs, summing to 46 min.", "HSE06 single point (28 atoms, 18 k-points, spin-polarised): 8.3 min on 16 vCPUs (AMD EPYC).", "HSE06 DFPT permittivity and Born charges with their ground state (28 atoms, 18 k-points, further k-points of its own for the field's response, spin-polarised): 10 min on 32 vCPUs (AMD EPYC).", "PBEsol+U single point, 2 runs (28 atoms, 24 k-points, spin-polarised): 14 to 23 s each on 4 vCPUs (AMD EPYC).", "PBEsol+U single point, 2 runs (28 atoms, 96 k-points, spin-polarised): 21 to 23 s each on 16 vCPUs (AMD EPYC).", "PBEsol+U search for the lowest filling of the orbitals (28 atoms, 9 k-points, spin-polarised, light settings): 23 s on 4 vCPUs (AMD EPYC).", "PBEsol+U relaxation (28 atoms, 48 k-points, spin-polarised, 5 steps): 25 s on 16 vCPUs (AMD EPYC).", "PBEsol+U single point with band energies, 2 runs (28 atoms, 96 k-points, spin-polarised): 42 s (bands at 43 k-points) and 48 s (bands at 105 k-points) on 16 vCPUs (AMD EPYC).", "PBEsol+U DFPT Γ-point phonons, permittivity and Born charges with their ground state (28 atoms, 96 k-points, further k-points of its own for the field's response, spin-polarised): 15 min on 16 vCPUs (AMD EPYC).", "Together these used 28 vCPU-hours."]}}